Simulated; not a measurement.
{"formula": "CsAuSe3", "space_group": "C2/c", "property": "lattice thermal conductivity", "of": {"temperature_K": 300}, "method": {"name": "the phonons' Boltzmann equation with three-phonon, four-phonon and isotope scattering, and wave-like tunnelling between branches, on forces from r²SCAN+rVV10", "program": "The DFT code, phono3py 4.13 and FourPhonon 1.3, with our own scripts for the force constants", "known_error": "In our test of r²SCAN near 300 K on 7 crystals with such strongly damped phonons, it was typically a factor of 1.4 from the measured value, and mostly too low."}, "notes": ["The conductivity is a mean over directions, for the perfect lattice as it is at 0 K, whether or not that survives to this temperature.", "The force constants were fitted to the forces in 142 randomly displaced supercells, with Born charges found by perturbation theory with r²SCAN.", "The strongest bonds set the cubic forces' share, which says little of a loosely held atom.", "The carriers' medians are weighted by the heat that each mode carries, and that of the free path needn't be the product of the other two. These medians follow whichever modes still carry the heat, so more scattering can raise them.", "The carriers' speed along a direction is only its part that way, and the figures that name no direction are of the mean.", "Branches are counted from the lowest at each wavevector.", "The phonons' mesh has 990 wavevectors, and a listed mode's share of the heat is that of all its equivalent wavevectors together. The modes nearest Γ also stand for the longer waves that the mesh misses, so their shares, and those of the lowest frequencies, depend on the mesh. The four-phonon rates are sampled at random, so the lifetime and share of a mode that is scattered mostly that way can be far off.", "Tunnelling between branches is in the conductivity, and is left out of the shares of the heat and of the medians.", "An element's sites are numbered in the order in which the structure lists them.", "Wavevectors q are in the reciprocal axes of the conventional cell. After ≡ comes the shortest equivalent one.", "The values leave out spin–orbit coupling.", "The remaining notes are on the crystal's structure and ground state.", "The gap in r²SCAN+rVV10 is typically 20 to 30% too narrow, by our tests."], "caution": "Some of these results are doubtful; see the notes after them.", "values": {"conductivity_W_per_m_K": 0.55, "conductivity_by_axis_W_per_m_K": {"a": 0.82, "b": 0.36, "c": 0.62}, "principal_conductivities_W_per_m_K": [0.36, 0.42, 0.87], "isotopically_pure_conductivity_W_per_m_K": 0.55, "conductivity_in_100_nm_grains_W_per_m_K": 0.49, "conductivity_by_axis_within_one_100_nm_grain_W_per_m_K": {"a": 0.74, "b": 0.32, "c": 0.54}, "frequency_below_which_heat_is_carried_in_100_nm_grains_cm-1": {"50%": 25, "90%": 75}, "percent_of_heat_by_the_lowest_three_branches_in_100_nm_grains": 57, "lattice_thermal_diffusivity_mm2_per_s": 0.43, "isochoric_heat_capacity_MJ_per_m3_K": 1.29, "heat_carriers": {"median_free_path_nm": 6.1, "median_speed_km_per_s": 1.2, "median_lifetime_ps": 4.5, "percent_of_heat_capacity_that_carries_half_the_heat": 1.9}, "heat_carriers_along_the_best_direction": {"median_speed_km_per_s": 0.93, "median_lifetime_ps": 3.7, "percent_of_heat_capacity_that_carries_half_the_heat": 1.9}, "heat_carriers_along_the_worst_direction": {"median_speed_km_per_s": 0.9, "median_lifetime_ps": 6.2, "percent_of_heat_capacity_that_carries_half_the_heat": 0.55}, "frequency_below_which_heat_is_carried_cm-1": {"50%": 22, "90%": 70}, "percent_of_heat_by_frequency_cm-1": {"0 to 20": 45, "20 to 40": 30, "40 to 60": 11, "60 to 80": 6, "80 to 100": 2, "100 to 120": 3, "over 120": 2}, "percent_of_heat_by_branch": {"1": 22, "2": 23, "3": 16, "4": 8, "5": 4, "6": 4, "7 to 30": 23}, "modes_that_carry_the_most_heat": [{"branch": 2, "at": "q = (1/11, 1/5, 0)", "equivalent_wavevectors": 4, "frequency_cm-1": 10, "speed_km_per_s": 2.3, "lifetime_ps": 23, "percent_of_heat": 2.3}, {"branch": 3, "at": "q = (1/11, 0, 0)", "equivalent_wavevectors": 2, "frequency_cm-1": 11, "speed_km_per_s": 2.4, "lifetime_ps": 35, "percent_of_heat": 2.1}, {"branch": 3, "at": "q = (0, 0, 1/9)", "equivalent_wavevectors": 2, "frequency_cm-1": 12, "speed_km_per_s": 2.8, "lifetime_ps": 22, "percent_of_heat": 1.9}, {"branch": 2, "at": "q = (0, 1/5, 1/9)", "equivalent_wavevectors": 4, "frequency_cm-1": 11, "speed_km_per_s": 2.5, "lifetime_ps": 15, "percent_of_heat": 1.8}, {"branch": 3, "at": "q = (0, 1/5, 0)", "equivalent_wavevectors": 2, "frequency_cm-1": 10, "speed_km_per_s": 2.1, "lifetime_ps": 28, "percent_of_heat": 1.3}, {"branch": 1, "at": "q = (1/11, 1/5, −1/9)", "equivalent_wavevectors": 4, "frequency_cm-1": 10, "speed_km_per_s": 1.7, "lifetime_ps": 23, "percent_of_heat": 1.2}, {"branch": 2, "at": "q = (1/11, 1/5, −1/9)", "equivalent_wavevectors": 4, "frequency_cm-1": 11, "speed_km_per_s": 2.0, "lifetime_ps": 15, "percent_of_heat": 1.1}, {"branch": 3, "at": "q = (0, 1/5, 1/9)", "equivalent_wavevectors": 4, "frequency_cm-1": 16, "speed_km_per_s": 2.0, "lifetime_ps": 14, "percent_of_heat": 1.1}], "heat_capacity_weighted_anharmonic_linewidth_percent_of_frequency": 4.3, "cubic_forces_at_classical_thermal_displacements_percent_of_harmonic": 24, "four_phonon_percent_of_heat_carrying_phonons_scattering": 19, "tunnelling_percent_of_conductivity": 19}, "structure": {"cell": {"a": 6.519, "b": 13.524, "c": 7.576, "beta": 111.72}, "sites": [["Cs", "4e", 0, 0.1518, 0.25], ["Au", "4e", 0, 0.4259, 0.25], ["Se", "4e", 0, 0.8035, 0.25], ["Se", "8f", 0.2181, 0.4133, 0.0526]], "relaxed_in": "r²SCAN+rVV10", "starting_structure": "a measured one from the Crystallography Open Database"}, "ground_state": {"method": "r²SCAN+rVV10", "program": "dft", "energy_above_hull_meV_per_atom": 7, "magnetic_order": "none"}, "notes_on_the_results": {"notes": ["The direction of the lowest principal value lies along b.", "The conductivity would be 22% higher without four-phonon scattering, and unchanged in the relaxation-time approximation.", "Our own correction for the longest sound waves, which phono3py's mesh samples poorly, gives 8% of the conductivity.", "The grains' walls are taken to scatter every phonon. The conductivity in grains includes 0.11 W/(m K) of tunnelling, which was calculated again with the walls' scattering added to the modes' widths. The values by axis within one grain include tunnelling.", "Tunnelling isn't calculated again for the mean values without four-phonon scattering and with one isotope of each element, but is held at 0.11 W/(m K).", "By the fitted force constants, the lowest optical mode at Γ is 18 cm⁻¹, with 43% of its kinetic energy on Cs, 40% on Se (26% on Se2 and 14% on Se1) and 17% on Au; and the lowest mode of the waves that double the cell, at the zone-boundary point q = (1, 0, 0) ≡ (0, 1, 0), is 15 cm⁻¹, moving the atoms mostly along c, with 40% of its kinetic energy on Se (29% on Se2 and 11% on Se1), 39% on Au and 21% on Cs. Under 40 cm⁻¹ the fit can be off by tens of cm⁻¹, and can hide a weak instability. A mode can be low because its atoms are heavy, so these shares needn't show which atom is held most loosely.", "At 300 K its phonons are strongly damped. Heat then also shifts their frequencies, which is left out, and can change the value by a third or more.", "A separate calculation of its harmonic spectrum, by frozen waves, found no imaginary mode at its own wavevectors."]}, "run_times": {"this_property": ["Drawing of randomly displaced supercells: 1 s on 4 vCPUs (Intel Xeon).", "r²SCAN+rVV10 single point, 146 runs: from 9 s (30 atoms, 2×2×2 k-mesh) to 38 s (50 atoms, 12 k-points) on 16 vCPUs (AMD EPYC), summing to 42 min.", "r²SCAN DFPT permittivity and Born charges with their ground state (10 atoms, 80 k-points, further k-points of its own for the field's response): 64 s on 16 vCPUs (AMD EPYC).", "phono3py and FourPhonon, phonon Boltzmann transport with three-phonon scattering and randomly sampled four-phonon processes, after a fit of force constants to given forces (10 atoms, 990 three-phonon q-points): 5.9 min on 16 vCPUs (AMD EPYC).", "Together these used 13 vCPU-hours."]}}